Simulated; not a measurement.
{"material": "amorphous Pr₀.₇Ta₀.₃O₁.₈ on GaN", "family": "amorphous insulators on GaN and silicon carbide", "design": {"channel": "GaN", "host": "Pr", "guest": "Ta", "share": 0.3, "nitrogen": 0}, "what": "one cell of amorphous Pr₀.₇Ta₀.₃O₁.₈", "formula": "Pr24Ta10O61", "method": "Quenched from the melt with the learned potential PET-MAD, which also gave the vibrations, and relaxed with its cell in r²SCAN (our DFT code). The gap with vibrations is from one snapshot, so its difference from the gap at rest is noisy. A gap is at Γ. It passes over one filled level for every 20 anions, and up to as many empty ones that are spread over fewer than ten atoms. The optical permittivity is from r²SCAN in VASP.", "check_against_measurements": {"summary": "Barriers for holes were compared with 18 photoemission values from three groups, mostly of simple oxides on GaN. A change of insulator within one group's values was 0.63 eV off, against 1.03 eV for predicting no change, but among the metal oxides alone it was hardly better than predicting no change. Barriers for electrons failed the same check (1.6 eV off, no better than no change), and oxynitrides, the interface's own dipole and the other properties are unchecked.", "properties": {"barrier for holes": {"bar": "missed, with an error in a change of 0.63 eV, where 0.5 was allowed and predicting no change gives 1.03", "least_change_taken_as_resolved": "0.65 eV"}}, "failed": {"barrier for electrons": "an error in a change of 1.63 eV, against a bar of 0.50 and 1.60 for predicting no change"}}, "known_limit": "Against 12 measured cases on GaN and SiC, ten of this method's conduction edges were within about 0.8 eV, as often high as low. MgO's was about 3 eV too low, and that of an oxide of Al and Ti 1.5 eV too high. So a change in the barrier for electrons between insulators was no better than predicting none. Where our DFT code holds a lanthanide's 4f shell in the core, it uses pslibrary's PAW files with an added f projector. That projector was set by agreement with VASP, so a repeat in VASP isn't wholly independent.", "caveats": ["The learned potential treated Pr as La. DFT has Pr with its 4f shell in the core, so the edges leave out any 4f levels.", "By our own rule, a cell is partly crystallised if its cations' strongest Bragg peak is over half a perfect crystal's. Glassy ones have 0.15 to 0.4 of it, and some lie between.", "The hybrid's gaps of these glasses can miss those of real films by about 2 eV either way. Silica's is 9.9 eV against a measured 8.9 (Afanas'ev and Stesmans, 2000), and MgO's barriers on GaN are 2.3 eV for holes and 0.1 for electrons, against a measured 1.2 and 2.8 (Supardan and colleagues, 2019)."], "quench_ps": 13.8, "partly_crystallised": false, "density_g_cm3": 6.66, "optical_permittivity_zz": 3.899, "gap_ev": {"r2scan": 3.939, "hse06": 4.899, "dielectric_dependent_pbe0": 5.702, "dielectric_dependent_pbe0_with_vibrations": 5.324}, "cations": {"Pr": {"anions_around": 6.917, "median_bond_angstrom": 2.466}, "Ta": {"anions_around": 5.0, "median_bond_angstrom": 1.918}}, "largest_force_left_ev_angstrom": 0.06, "structure_from_learned_potential": {"lattice_angstrom": [[11.642, 0.0, 0.0], [0.0, 11.642, 0.0], [0.0, 0.0, 11.642]], "sites_fractional": [["Ta", 0.2291, 0.96, 0.7094], ["Pr", 0.7461, 0.3914, 0.6738], ["O", 0.3744, 0.6396, 0.8434], ["Pr", 0.8551, 0.1639, 0.7953], ["O", 0.7506, 0.6198, 0.0367], ["O", 0.997, 0.9388, 0.4442], ["O", 0.3919, 0.6403, 0.5836], ["Pr", 0.7384, 0.8631, 0.7228], ["O", 0.9536, 0.227, 0.6053], ["Ta", 0.6937, 0.7549, 0.4073], ["O", 0.7337, 0.4263, 0.2076], ["O", 0.8816, 0.7978, 0.8416], ["Pr", 0.8824, 0.6012, 0.2041], ["O", 0.9619, 0.1891, 0.2244], ["O", 0.5654, 0.9806, 0.6357], ["O", 0.691, 0.143, 0.0869], ["O", 0.9759, 0.7161, 0.0576], ["O", 0.7098, 0.2939, 0.8543], ["O", 0.3159, 0.0593, 0.8023], ["O", 0.7072, 0.9194, 0.4203], ["Pr", 0.4478, 0.8497, 0.5306], ["O", 0.2392, 0.0224, 0.2997], ["Pr", 0.1217, 0.3148, 0.7117], ["O", 0.976, 0.107, 0.9382], ["Pr", 0.6267, 0.3293, 0.0199], ["O", 0.3185, 0.9717, 0.0567], ["Ta", 0.6676, 0.4323, 0.3516], ["O", 0.8529, 0.1126, 0.4369], ["O", 0.2651, 0.548, 0.0897], ["O", 0.8298, 0.769, 0.3106], ["Pr", 0.5153, 0.1685, 0.744], ["Ta", 0.1268, 0.6293, 0.0543], ["Ta", 0.1156, 0.5454, 0.4049], ["Pr", 0.149, 0.8311, 0.3539], ["O", 0.3357, 0.2881, 0.3681], ["O", 0.4526, 0.4006, 0.1408], ["O", 0.1192, 0.5961, 0.8934], ["Pr", 0.9006, 0.6051, 0.8826], ["O", 0.2707, 0.5182, 0.374], ["O", 0.5967, 0.264, 0.326], ["O", 0.0044, 0.4955, 0.0699], ["Pr", 0.374, 0.8277, 0.9389], ["Pr", 0.2285, 0.6592, 0.7045], ["Pr", 0.3758, 0.4262, 0.5378], ["O", 0.4336, 0.1615, 0.1708], ["O", 0.5531, 0.9312, 0.0514], ["O", 0.3487, 0.843, 0.7261], ["Pr", 0.3129, 0.1532, 0.9927], ["O", 0.6509, 0.7428, 0.5673], ["O", 0.2619, 0.4607, 0.7153], ["O", 0.8121, 0.9242, 0.0818], ["O", 0.1294, 0.8732, 0.7939], ["O", 0.0917, 0.1559, 0.4069], ["Ta", 0.4507, 0.2917, 0.2586], ["Pr", 0.3376, 0.4561, 0.9189], ["O", 0.5538, 0.4317, 0.6435], ["O", 0.5567, 0.7589, 0.333], ["O", 0.1923, 0.3053, 0.9079], ["O", 0.1254, 0.0805, 0.6374], ["O", 0.9692, 0.4896, 0.346], ["O", 0.1169, 0.6724, 0.5012], ["Pr", 0.4252, 0.9514, 0.2257], ["Ta", 0.1056, 0.108, 0.243], ["Pr", 0.9467, 0.3029, 0.4046], ["Pr", 0.2878, 0.1214, 0.4761], ["O", 0.1936, 0.7752, 0.0292], ["O", 0.4598, 0.0258, 0.4144], ["O", 0.7567, 0.36, 0.4641], ["O", 0.2541, 0.9215, 0.5449], ["O", 0.7494, 0.5732, 0.7561], ["O", 0.4914, 0.7001, 0.0839], ["O", 0.4605, 0.2705, 0.9158], ["O", 0.5564, 0.5122, 0.9269], ["O", 0.5063, 0.4645, 0.36], ["Pr", 0.0086, 0.8993, 0.9748], ["Pr", 0.6434, 0.1058, 0.4798], ["Pr", 0.3923, 0.6112, 0.2475], ["Ta", 0.9743, 0.0647, 0.5453], ["O", 0.7175, 0.584, 0.3859], ["O", 0.1103, 0.4164, 0.5103], ["O", 0.6023, 0.7603, 0.8656], ["O", 0.0429, 0.9645, 0.1944], ["O", 0.7028, 0.0223, 0.8572], ["O", 0.1739, 0.2025, 0.1339], ["Pr", 0.8557, 0.9701, 0.2838], ["Pr", 0.0236, 0.2985, 0.0181], ["O", 0.1065, 0.6457, 0.255], ["Pr", 0.544, 0.614, 0.7112], ["O", 0.8809, 0.0007, 0.658], ["Ta", 0.6048, 0.6521, 0.9837], ["Ta", 0.6897, 0.0025, 0.0169], ["O", 0.3335, 0.7921, 0.3167], ["O", 0.376, 0.2344, 0.6159], ["O", 0.6824, 0.1977, 0.6453], ["O", 0.9589, 0.3517, 0.8218]]}, "structure_after_r2scan": {"lattice_angstrom": [[11.623, -0.273, -0.312], [-0.273, 11.636, -0.1], [-0.312, -0.1, 11.386]], "sites_fractional": [["Ta", 0.2373, 0.9503, 0.6999], ["Pr", 0.7447, 0.406, 0.6698], ["O", 0.3802, 0.6347, 0.8534], ["Pr", 0.8622, 0.1775, 0.7914], ["O", 0.7689, 0.6589, 0.0469], ["O", 0.9952, 0.9224, 0.4419], ["O", 0.3964, 0.632, 0.5829], ["Pr", 0.725, 0.886, 0.7352], ["O", 0.9641, 0.215, 0.597], ["Ta", 0.6888, 0.7325, 0.4324], ["O", 0.7279, 0.4539, 0.2165], ["O", 0.8813, 0.8303, 0.8545], ["Pr", 0.8971, 0.6008, 0.2033], ["O", 0.9835, 0.234, 0.2066], ["O", 0.5617, 0.9911, 0.6305], ["O", 0.6791, 0.1648, 0.0961], ["O", 0.0132, 0.7396, 0.0722], ["O", 0.74, 0.3205, 0.8601], ["O", 0.3336, 0.0541, 0.79], ["O", 0.6933, 0.9003, 0.4239], ["Pr", 0.4471, 0.8387, 0.5223], ["O", 0.2189, 0.0072, 0.283], ["Pr", 0.1439, 0.2925, 0.7007], ["O", 0.9885, 0.1163, 0.9352], ["Pr", 0.6432, 0.3496, 0.0195], ["O", 0.2486, 0.952, 0.022], ["Ta", 0.669, 0.4295, 0.3628], ["O", 0.8522, 0.0962, 0.4172], ["O", 0.2126, 0.4819, 0.0636], ["O", 0.8183, 0.7405, 0.3294], ["Pr", 0.5159, 0.1805, 0.735], ["Ta", 0.1334, 0.6248, 0.0533], ["Ta", 0.1226, 0.5374, 0.4046], ["Pr", 0.1466, 0.8237, 0.3577], ["O", 0.3324, 0.2835, 0.363], ["O", 0.4444, 0.4007, 0.1325], ["O", 0.1199, 0.6381, 0.8879], ["Pr", 0.9017, 0.6417, 0.887], ["O", 0.2739, 0.5147, 0.3644], ["O", 0.5937, 0.2645, 0.3288], ["O", 0.9847, 0.5128, 0.0466], ["Pr", 0.3697, 0.8203, 0.9361], ["Pr", 0.2332, 0.6462, 0.7031], ["Pr", 0.3744, 0.4243, 0.5327], ["O", 0.4227, 0.1551, 0.1745], ["O", 0.4918, 0.9844, 0.0189], ["O", 0.3499, 0.8306, 0.7199], ["Pr", 0.3221, 0.1395, 0.9848], ["O", 0.6397, 0.7494, 0.5926], ["O", 0.272, 0.4543, 0.7172], ["O", 0.7248, 0.9175, 0.1053], ["O", 0.1365, 0.8683, 0.7873], ["O", 0.09, 0.1472, 0.3985], ["Ta", 0.4458, 0.2942, 0.2556], ["Pr", 0.3537, 0.444, 0.9239], ["O", 0.5503, 0.4238, 0.6567], ["O", 0.5508, 0.7109, 0.3543], ["O", 0.2191, 0.2855, 0.896], ["O", 0.1313, 0.0685, 0.6279], ["O", 0.9694, 0.4837, 0.349], ["O", 0.1272, 0.665, 0.5057], ["Pr", 0.3915, 0.9486, 0.2148], ["Ta", 0.0914, 0.1159, 0.2278], ["Pr", 0.9497, 0.2948, 0.4024], ["Pr", 0.2876, 0.1117, 0.4637], ["O", 0.2731, 0.7143, 0.0897], ["O", 0.4568, 0.0227, 0.3992], ["O", 0.7671, 0.3455, 0.4632], ["O", 0.2564, 0.9144, 0.532], ["O", 0.7508, 0.5864, 0.7594], ["O", 0.5098, 0.734, 0.1032], ["O", 0.4786, 0.2708, 0.9159], ["O", 0.5678, 0.5351, 0.9498], ["O", 0.5071, 0.4575, 0.3594], ["Pr", 0.0367, 0.9271, 0.9667], ["Pr", 0.6478, 0.0977, 0.4754], ["Pr", 0.391, 0.6169, 0.2424], ["Ta", 0.9727, 0.0543, 0.5395], ["O", 0.714, 0.5649, 0.4556], ["O", 0.1253, 0.4057, 0.5066], ["O", 0.5986, 0.7781, 0.8734], ["O", 0.0029, 0.9838, 0.1752], ["O", 0.6945, 0.0451, 0.8656], ["O", 0.1847, 0.1887, 0.1221], ["Pr", 0.8383, 0.9347, 0.2844], ["Pr", 0.0584, 0.3199, 0.0097], ["O", 0.108, 0.6364, 0.257], ["Pr", 0.5447, 0.6123, 0.7253], ["O", 0.8735, 0.0019, 0.6514], ["Ta", 0.6169, 0.6823, 0.0025], ["Ta", 0.6497, 0.027, 0.0203], ["O", 0.3386, 0.7916, 0.3318], ["O", 0.3603, 0.2348, 0.6132], ["O", 0.6878, 0.2044, 0.6443], ["O", 0.9885, 0.3432, 0.8101]]}, "run_times": ["r²SCAN and HSE06 on the channel's crystal in our DFT code (4 atoms): 11 s on 16 vCPUs (Intel Xeon).", "melt, quench and vibrations of the glass with PET-MAD, 6 runs (95 atoms): 2,023 to 2,176 s each on 4 vCPUs (AMD EPYC).", "r²SCAN relaxation of the glass in our DFT code, 6 runs (95 atoms): 211 to 457 s each on 16 vCPUs (Intel Xeon).", "levels of the glass in our DFT code, once with HSE06 and twice with dielectric-dependent PBE0, 6 runs (95 atoms): 240 to 368 s each on 16 vCPUs (AMD EPYC, Intel Xeon).", "melt and quench of the insulator on the channel with PET-MAD, 10 runs (278 atoms): 973 to 2,701 s each on 16 vCPUs (AMD EPYC).", "r²SCAN relaxation of the stack in our DFT code, 10 runs (368 atoms): 512 to 1,136 s each on 16 vCPUs (Intel Xeon)."]}